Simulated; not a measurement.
{"formula": "NbNi4Cu", "space_group": "F-43m", "property": "electric field gradients and quadrupole couplings", "method": {"name": "r²SCAN", "program": "our DFT code", "known_error": "In our tests on 74 crystals, 83 quadrupole couplings of various elements lay typically 10% from the measured ones, and within 25% four times in five, though small ones can be far off."}, "notes": ["The gradients are for atoms at rest. Vzz is the tensor's principal value of largest size. A coupling is the size of eQVzz/h, for the isotope's tabulated quadrupole moment Q (Stone, IAEA, INDC(NDS)-0833, 2021).", "The gradient at Ni is less sure than the known error says. In our repeats of gradients over 0.3 × 10²¹ V/m² that passed our other checks, our DFT code's and VASP's sizes differed by over a quarter at 17 of 48 sites of Ni and 12 of 44 of Ir, against 4% of all others."], "values": {"sites": {"Nb": {"Vzz_1e21_V_per_m2": 0.0}, "Ni": {"Vzz_1e21_V_per_m2": -3.63, "asymmetry": 0.0, "Vzz_axis": "along ⟨111⟩", "isotope": "61Ni", "quadrupole_coupling_size_MHz": 14.2, "highest_NQR_line_MHz": 7.12}, "Cu": {"Vzz_1e21_V_per_m2": 0.0}}}, "structure": {"cell": {"a": 6.566}, "sites": [["Nb", "4a", 0, 0, 0], ["Ni", "16e", 0.6245, 0.6245, 0.6245], ["Cu", "4c", 0.25, 0.25, 0.25]], "relaxed_in": "r²SCAN", "starting_structure": "a calculated one from the Alexandria database"}, "ground_state": {"method": "r²SCAN", "program": "our DFT code", "energy_above_hull_meV_per_atom": 21, "magnetic_order": "none"}, "notes_on_the_results": {"notes": ["Among the atoms of Ni, Vzz lies along 4 different directions.", "By Löwdin's projections, Ni's d orbitals hold 8.85 electrons, and dxy + dx²−y² − (dxz + dyz)/2 − dz² is +0.04, with z along the axis of Vzz. These counts move charge from anions to cations, so they compare only between sites with like neighbours, and to about 0.03 electron. A positive imbalance makes Vzz more positive, but uneven p orbitals, which aren't counted, often outweigh it."]}, "run_times": {"this_property": ["Our DFT code, r²SCAN single point with electric field gradients, 2 runs (6 atoms): 26 s (14×14×14 k-mesh) and 48 s (18×18×18 k-mesh) on 4 vCPUs (AMD EPYC).", "Our DFT code, r²SCAN single point (6 atoms, 11×11×11 k-mesh): 16 s on 4 vCPUs (AMD EPYC).", "Together these used 6.0 vCPU-minutes."]}}